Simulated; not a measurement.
{"material": "amorphous La₀.₈Al₀.₂O₁.₂₉N₀.₁₄ on Si₃Ge", "family": "amorphous insulators on silicon, germanium and other cubic channels", "design": {"channel": "Si3Ge", "host": "La", "guest": "Al", "share": 0.2, "nitrogen": 0.1}, "what": "one periodic stack of amorphous La₀.₈Al₀.₂O₁.₂₉N₀.₁₄ and Si₃Ge(001), with two interfaces", "formula": "Al9La36Ge24N7O73Si64", "method": "A stack is periodic, with two abrupt interfaces on Si₃Ge(001), and has no native oxide, interlayer, hydrogen or fixed charge. The insulator has just enough extra anions to take the electrons of the faces' cut bonds. The channel is an unstrained, ordered cell of eight atoms, and not a random alloy. The insulator was melted and quenched between the faces by the learned potential PET-MAD, with every mass set to 25 u, under restraints that keep the channel whole, its back bonds free of anions, the anions apart and the film unpolarised. Then r²SCAN relaxed it for up to about eight steps at one k-point, with the channel's inner planes held, and lined up the two sides by the potentials at their atoms. The insulator's edges are medians over 6 cells of the glass alone, which PET-MAD quenched and r²SCAN relaxed. They are from PBE0 with 1/ε∞ of exact exchange, in one snapshot of PET-MAD's zero-point and 300 K vibrations. The channel's edges are HSE06's at r²SCAN's lattice, with the valence edge raised as spin–orbit coupling raises r²SCAN's. The code is our DFT code, but for the channel's lattice and spin–orbit shift and the glass's ε∞, which are VASP's.", "check_against_measurements": {"summary": "This method failed its check, against internal photoemission from one group on 12 channels and photoemission from seven groups on silicon. Between channels, a change in the insulator's conduction edge over the channel's valence edge was 0.68 eV off (root mean square), where 0.5 was allowed and predicting no change gives 0.70. A change of insulator was 0.69 eV off for electrons, against 0.64, and 0.87 for holes, against 0.92. Without silica, both were about twice as far off as predicting no change. Against internal photoemission, the conduction edges of insulators other than silica lay 0.5 eV too low on silicon, on average, and 0.5 eV too high on germanium. Barriers for holes were 0.7 eV too high on average, and Al₂O₃'s and HfO₂'s on silicon 0.9 to 2.3 eV too high. Nine of the alloy channels weren't compared, SiGe among them. The channel's gap, which the barrier for electrons subtracts, is unchecked, as are the density, the permittivity and the bonds.", "properties": {}}, "caveats": ["The potential feels no long-range field, and it sets where the ions near the interface end up, and so the interface's dipole. Melting eight pairs again in r²SCAN moved their mean barriers by up to 0.7 eV, and the standard errors leave that out.", "A stack has a gap if r²SCAN gives it over 0.3 eV at its one k-point. The others are averaged in, and the mean is unsound if they are the majority.", "By our own rule, a cell is partly crystallised if its cations' strongest Bragg peak is over half a perfect crystal's. Glassy ones have 0.15 to 0.4 of it, and some lie between.", "The hybrid's gaps of these glasses can miss those of real films by about 2 eV either way. Silica's is 9.9 eV against a measured 8.9 (Afanas'ev and Stesmans, 2000)."], "against_photoemission": "This very pair wasn't compared. In the check's AlLaO₃ on Si, the insulator's conduction edge over the channel's valence edge is within 0.1 eV of one group's measured value, and the barrier for holes is 0.36 eV above what follows from that group's gap of the insulator. Nitrogen moves the valence edge, and this design may miss by another amount.", "this_stack": {"electron_barrier_ev": 1.868, "hole_barrier_ev": 1.395, "r2scan_gap_at_one_k_point_ev": 1.129}, "mean_of_all_stacks": {"electron_barrier_ev": 1.719, "hole_barrier_ev": 1.539, "percent_with_a_gap": 80.0}, "partly_crystallised": false, "strongest_bragg_peak_of_the_cations": 0.313, "mean_atom_of_the_channel_faces": {"bonds_to_insulator_anions": 2.0, "bonds_to_insulator_cations": 0.0, "bonds_along_the_face": 0.0, "share_with_under_four_bonds": 0.0}, "largest_force_left_ev_angstrom": 0.253, "quench_ps": 13.8, "structure_from_learned_potential": {"lattice_angstrom": [[10.99, 0.0, 0.0], [0.0, 10.99, 0.0], [0.0, 0.0, 31.869]], "sites_fractional": [["Si", 0.0252, 0.012, 0.4318], ["Si", 0.2344, 0.2211, 0.4346], ["Si", 0.9826, 0.4756, 0.4348], ["Si", 0.2683, 0.7747, 0.4309], ["Si", 0.4738, 0.9815, 0.4363], ["Si", 0.7765, 0.2685, 0.4306], ["Si", 0.5122, 0.5342, 0.4331], ["Si", 0.7332, 0.7273, 0.4336], ["Ge", 0.1265, 0.3686, 0.3924], ["Si", 0.3783, 0.1241, 0.3901], ["Ge", 0.1239, 0.872, 0.3871], ["Si", 0.3774, 0.6355, 0.3885], ["Ge", 0.6197, 0.3761, 0.3915], ["Si", 0.8835, 0.1259, 0.39], ["Ge", 0.6218, 0.8746, 0.3931], ["Si", 0.8798, 0.6239, 0.3913], ["Si", 0.0019, 0.25, 0.3452], ["Ge", 0.2521, 0.0026, 0.3444], ["Si", 0.9973, 0.7467, 0.3453], ["Ge", 0.2513, 0.5011, 0.3472], ["Si", 0.4994, 0.2493, 0.3462], ["Ge", 0.7508, 0.0007, 0.3474], ["Si", 0.5026, 0.7533, 0.3449], ["Ge", 0.7515, 0.5011, 0.3459], ["Si", 0.1236, 0.1264, 0.3017], ["Si", 0.3764, 0.3736, 0.3017], ["Si", 0.1236, 0.6264, 0.3017], ["Si", 0.3764, 0.8736, 0.3017], ["Si", 0.6236, 0.1264, 0.3017], ["Si", 0.8764, 0.3736, 0.3017], ["Si", 0.6236, 0.6264, 0.3017], ["Si", 0.8764, 0.8736, 0.3017], ["Si", 0.9986, 0.0014, 0.2596], ["Si", 0.2514, 0.2486, 0.2596], ["Si", 0.9986, 0.5014, 0.2596], ["Si", 0.2514, 0.7486, 0.2596], ["Si", 0.4986, 0.0014, 0.2596], ["Si", 0.7514, 0.2486, 0.2596], ["Si", 0.4986, 0.5014, 0.2596], ["Si", 0.7514, 0.7486, 0.2596], ["Ge", 0.1236, 0.3736, 0.2165], ["Si", 0.3764, 0.1264, 0.2165], ["Ge", 0.1236, 0.8736, 0.2165], ["Si", 0.3764, 0.6264, 0.2165], ["Ge", 0.6236, 0.3736, 0.2165], ["Si", 0.8764, 0.1264, 0.2165], ["Ge", 0.6236, 0.8736, 0.2165], ["Si", 0.8764, 0.6264, 0.2165], ["Si", 0.9986, 0.2486, 0.1724], ["Ge", 0.2514, 0.0014, 0.1724], ["Si", 0.9986, 0.7486, 0.1724], ["Ge", 0.2514, 0.5014, 0.1724], ["Si", 0.4986, 0.2486, 0.1724], ["Ge", 0.7514, 0.0014, 0.1724], ["Si", 0.4986, 0.7486, 0.1724], ["Ge", 0.7514, 0.5014, 0.1724], ["Si", 0.1236, 0.1264, 0.1293], ["Si", 0.3764, 0.3736, 0.1293], ["Si", 0.1236, 0.6264, 0.1293], ["Si", 0.3764, 0.8736, 0.1293], ["Si", 0.6236, 0.1264, 0.1293], ["Si", 0.8764, 0.3736, 0.1293], ["Si", 0.6236, 0.6264, 0.1293], ["Si", 0.8764, 0.8736, 0.1293], ["Si", 0.9961, 0.0051, 0.0859], ["Si", 0.2505, 0.2506, 0.0865], ["Si", 0.0004, 0.5012, 0.0877], ["Si", 0.2426, 0.7595, 0.0873], ["Si", 0.5035, 0.9977, 0.0878], ["Si", 0.7442, 0.2567, 0.0876], ["Si", 0.4963, 0.5061, 0.0866], ["Si", 0.75, 0.7519, 0.0855], ["Ge", 0.1177, 0.371, 0.0424], ["Si", 0.3871, 0.1292, 0.0473], ["Ge", 0.1119, 0.8759, 0.04], ["Si", 0.3794, 0.6473, 0.0467], ["Ge", 0.6176, 0.3795, 0.0424], ["Si", 0.8748, 0.1412, 0.0456], ["Ge", 0.6208, 0.875, 0.0395], ["Si", 0.8842, 0.6317, 0.0454], ["Si", 0.9655, 0.2764, 0.9968], ["Ge", 0.2708, 0.9973, 0.0042], ["Si", 0.0058, 0.7294, 0.9934], ["Ge", 0.237, 0.5325, 0.0082], ["Si", 0.5129, 0.2332, 0.9998], ["Ge", 0.7362, 0.0349, 0.0008], ["Si", 0.4697, 0.7778, 0.9952], ["Ge", 0.7747, 0.4906, 0.0035], ["N", 0.871, 0.332, 0.8637], ["La", 0.3284, 0.2874, 0.8146], ["La", 0.6459, 0.6231, 0.5318], ["O", 0.9985, 0.9991, 0.5748], ["Al", 0.5422, 0.6896, 0.7309], ["O", 0.9846, 0.0836, 0.8686], ["O", 0.8539, 0.6157, 0.5553], ["O", 0.8727, 0.5008, 0.7739], ["O", 0.7412, 0.6849, 0.641], ["O", 0.869, 0.3801, 0.4457], ["O", 0.0189, 0.3951, 0.5889], ["O", 0.3003, 0.2046, 0.8811], ["O", 0.5795, 0.281, 0.6796], ["Al", 0.6016, 0.9533, 0.8491], ["Al", 0.8021, 0.0621, 0.783], ["La", 0.3623, 0.9439, 0.7592], ["La", 0.5103, 0.9842, 0.5561], ["O", 0.7214, 0.8539, 0.8602], ["La", 0.5265, 0.4866, 0.93], ["La", 0.0257, 0.994, 0.9325], ["N", 0.823, 0.9185, 0.666], ["La", 0.3583, 0.009, 0.8967], ["O", 0.482, 0.2133, 0.5499], ["O", 0.3723, 0.8829, 0.979], ["O", 0.2804, 0.2565, 0.4817], ["O", 0.6597, 0.4095, 0.5345], ["O", 0.117, 0.4856, 0.8926], ["La", 0.7834, 0.7253, 0.8057], ["O", 0.9905, 0.9558, 0.478], ["O", 0.516, 0.0878, 0.6203], ["Al", 0.7501, 0.7809, 0.6861], ["Al", 0.9431, 0.5919, 0.735], ["La", 0.7802, 0.3235, 0.7152], ["O", 0.5211, 0.7165, 0.9531], ["O", 0.6281, 0.6236, 0.4471], ["O", 0.2017, 0.7229, 0.4725], ["O", 0.0953, 0.7504, 0.5614], ["N", 0.6953, 0.1254, 0.744], ["O", 0.7263, 0.9343, 0.5597], ["La", 0.9958, 0.1749, 0.6208], ["La", 0.2208, 0.305, 0.9345], ["La", 0.3088, 0.7097, 0.5385], ["O", 0.4704, 0.8761, 0.8307], ["O", 0.9139, 0.1755, 0.7876], ["O", 0.6092, 0.3394, 0.886], ["La", 0.3223, 0.1553, 0.657], ["La", 0.0878, 0.5237, 0.8153], ["Al", 0.3808, 0.55, 0.62], ["O", 0.6819, 0.082, 0.8247], ["N", 0.8733, 0.3821, 0.9763], ["O", 0.1251, 0.6378, 0.9844], ["O", 0.7251, 0.5675, 0.9568], ["La", 0.4105, 0.6528, 0.8172], ["N", 0.9459, 0.7718, 0.9477], ["O", 0.3859, 0.7229, 0.7403], ["O", 0.5987, 0.6332, 0.7798], ["La", 0.9031, 0.5032, 0.9084], ["La", 0.5185, 0.2826, 0.4893], ["O", 0.5654, 0.0255, 0.8967], ["O", 0.9596, 0.6814, 0.8435], ["La", 0.2101, 0.6251, 0.6988], ["O", 0.4565, 0.4938, 0.4777], ["O", 0.3154, 0.5127, 0.5707], ["O", 0.2111, 0.6978, 0.836], ["O", 0.3002, 0.927, 0.5569], ["La", 0.1885, 0.8674, 0.6208], ["O", 0.0327, 0.2057, 0.9586], ["La", 0.092, 0.178, 0.7391], ["La", 0.4451, 0.395, 0.7205], ["La", 0.1588, 0.0606, 0.5263], ["La", 0.1919, 0.3624, 0.547], ["O", 0.1376, 0.1073, 0.4447], ["O", 0.5045, 0.7649, 0.542], ["O", 0.421, 0.0204, 0.6998], ["O", 0.9351, 0.225, 0.6898], ["O", 0.3044, 0.5004, 0.9585], ["O", 0.6256, 0.1493, 0.9809], ["La", 0.0689, 0.8638, 0.827], ["La", 0.9895, 0.7198, 0.5026], ["O", 0.1524, 0.9761, 0.7694], ["La", 0.6103, 0.2945, 0.602], ["O", 0.7638, 0.4393, 0.648], ["O", 0.3045, 0.482, 0.7843], ["O", 0.0093, 0.2171, 0.5216], ["O", 0.2004, 0.192, 0.5868], ["La", 0.8356, 0.0713, 0.5224], ["O", 0.6129, 0.8198, 0.7111], ["O", 0.2878, 0.2469, 0.7295], ["O", 0.8, 0.2144, 0.5778], ["O", 0.0668, 0.6777, 0.7564], ["O", 0.4394, 0.1093, 0.7982], ["O", 0.7334, 0.2151, 0.4758], ["O", 0.2374, 0.0729, 0.956], ["O", 0.5405, 0.5259, 0.6109], ["La", 0.7271, 0.1778, 0.9015], ["O", 0.0109, 0.4994, 0.6969], ["O", 0.7838, 0.762, 0.4796], ["O", 0.4357, 0.2901, 0.9619], ["O", 0.024, 0.5105, 0.4826], ["O", 0.5179, 0.0448, 0.4792], ["O", 0.8746, 0.9185, 0.7828], ["Al", 0.5851, 0.162, 0.7847], ["O", 0.1132, 0.2867, 0.8142], ["La", 0.8702, 0.3816, 0.5318], ["La", 0.8664, 0.8393, 0.6], ["Al", 0.6509, 0.5542, 0.6494], ["La", 0.2209, 0.6615, 0.9094], ["O", 0.5729, 0.5665, 0.6972], ["La", 0.7318, 0.7771, 0.9266], ["La", 0.9493, 0.5534, 0.6297], ["O", 0.7248, 0.5922, 0.8717], ["O", 0.7992, 0.0023, 0.9503], ["O", 0.5583, 0.3218, 0.7844], ["O", 0.8383, 0.7067, 0.7239], ["O", 0.3989, 0.5618, 0.8815], ["O", 0.1759, 0.8895, 0.8926], ["Al", 0.9755, 0.2225, 0.8375], ["La", 0.6261, 0.0347, 0.6811], ["N", 0.1388, 0.0475, 0.6689], ["La", 0.7072, 0.4291, 0.8267], ["La", 0.9965, 0.8873, 0.7119], ["O", 0.3234, 0.698, 0.6303], ["N", 0.0623, 0.7425, 0.6611], ["O", 0.3673, 0.8785, 0.4479], ["O", 0.3271, 0.4615, 0.6628]]}, "structure_after_r2scan": {"lattice_angstrom": [[10.99, 0.0, 0.0], [0.0, 10.99, 0.0], [0.0, 0.0, 31.869]], "sites_fractional": [["Si", 0.0255, 0.0095, 0.4299], ["Si", 0.2313, 0.2149, 0.4327], ["Si", 0.9802, 0.4677, 0.4321], ["Si", 0.2682, 0.7736, 0.4289], ["Si", 0.4731, 0.9798, 0.4352], ["Si", 0.7717, 0.2621, 0.4288], ["Si", 0.5135, 0.5303, 0.4321], ["Si", 0.7323, 0.7237, 0.4323], ["Ge", 0.1256, 0.3636, 0.3909], ["Si", 0.3778, 0.1216, 0.3893], ["Ge", 0.1239, 0.8706, 0.3854], ["Si", 0.3781, 0.6328, 0.3881], ["Ge", 0.6169, 0.3719, 0.3907], ["Si", 0.8827, 0.1231, 0.3888], ["Ge", 0.6215, 0.8723, 0.3928], ["Si", 0.88, 0.6221, 0.3904], ["Si", 0.0003, 0.248, 0.3442], ["Ge", 0.2521, 0.0019, 0.3435], ["Si", 0.9966, 0.745, 0.3444], ["Ge", 0.2507, 0.4996, 0.3467], ["Si", 0.4975, 0.2474, 0.3453], ["Ge", 0.7497, 0.9988, 0.3466], ["Si", 0.5015, 0.7522, 0.3444], ["Ge", 0.7497, 0.4992, 0.3458], ["Si", 0.1236, 0.1264, 0.3017], ["Si", 0.3764, 0.3736, 0.3017], ["Si", 0.1236, 0.6264, 0.3017], ["Si", 0.3764, 0.8736, 0.3017], ["Si", 0.6236, 0.1264, 0.3017], ["Si", 0.8764, 0.3736, 0.3017], ["Si", 0.6236, 0.6264, 0.3017], ["Si", 0.8764, 0.8736, 0.3017], ["Si", 0.9986, 0.0014, 0.2596], ["Si", 0.2514, 0.2486, 0.2596], ["Si", 0.9986, 0.5014, 0.2596], ["Si", 0.2514, 0.7486, 0.2596], ["Si", 0.4986, 0.0014, 0.2596], ["Si", 0.7514, 0.2486, 0.2596], ["Si", 0.4986, 0.5014, 0.2596], ["Si", 0.7514, 0.7486, 0.2596], ["Ge", 0.1236, 0.3736, 0.2165], ["Si", 0.3764, 0.1264, 0.2165], ["Ge", 0.1236, 0.8736, 0.2165], ["Si", 0.3764, 0.6264, 0.2165], ["Ge", 0.6236, 0.3736, 0.2165], ["Si", 0.8764, 0.1264, 0.2165], ["Ge", 0.6236, 0.8736, 0.2165], ["Si", 0.8764, 0.6264, 0.2165], ["Si", 0.9986, 0.2486, 0.1724], ["Ge", 0.2514, 0.0014, 0.1724], ["Si", 0.9986, 0.7486, 0.1724], ["Ge", 0.2514, 0.5014, 0.1724], ["Si", 0.4986, 0.2486, 0.1724], ["Ge", 0.7514, 0.0014, 0.1724], ["Si", 0.4986, 0.7486, 0.1724], ["Ge", 0.7514, 0.5014, 0.1724], ["Si", 0.1236, 0.1264, 0.1293], ["Si", 0.3764, 0.3736, 0.1293], ["Si", 0.1236, 0.6264, 0.1293], ["Si", 0.3764, 0.8736, 0.1293], ["Si", 0.6236, 0.1264, 0.1293], ["Si", 0.8764, 0.3736, 0.1293], ["Si", 0.6236, 0.6264, 0.1293], ["Si", 0.8764, 0.8736, 0.1293], ["Si", 0.9971, 0.0026, 0.0858], ["Si", 0.2506, 0.2494, 0.0865], ["Si", 0.0009, 0.499, 0.0875], ["Si", 0.2442, 0.7562, 0.0873], ["Si", 0.5035, 0.9971, 0.0878], ["Si", 0.7455, 0.2545, 0.0871], ["Si", 0.4974, 0.5038, 0.0865], ["Si", 0.7505, 0.75, 0.0855], ["Ge", 0.1165, 0.366, 0.042], ["Si", 0.3845, 0.1258, 0.0467], ["Ge", 0.1106, 0.8695, 0.0402], ["Si", 0.3766, 0.6393, 0.0462], ["Ge", 0.617, 0.3759, 0.0418], ["Si", 0.8751, 0.1361, 0.0449], ["Ge", 0.62, 0.8714, 0.04], ["Si", 0.8812, 0.6265, 0.045], ["Si", 0.9659, 0.2697, 0.9961], ["Ge", 0.2696, 0.988, 0.0051], ["Si", 0.004, 0.7226, 0.9938], ["Ge", 0.2345, 0.5242, 0.0071], ["Si", 0.512, 0.2284, 0.9994], ["Ge", 0.7337, 0.0293, 0.001], ["Si", 0.4703, 0.7705, 0.9964], ["Ge", 0.7747, 0.4843, 0.0022], ["N", 0.8538, 0.2949, 0.8623], ["La", 0.3071, 0.2427, 0.8106], ["La", 0.647, 0.6075, 0.5338], ["O", 0.9655, 0.9866, 0.5711], ["Al", 0.5272, 0.6548, 0.728], ["O", 0.9728, 0.0477, 0.8647], ["O", 0.8595, 0.604, 0.554], ["O", 0.8573, 0.4639, 0.7714], ["O", 0.726, 0.6512, 0.6365], ["O", 0.8651, 0.3741, 0.4424], ["O", 0.0117, 0.3668, 0.5878], ["O", 0.2934, 0.1723, 0.8791], ["O", 0.5517, 0.2414, 0.6779], ["Al", 0.5868, 0.9167, 0.8459], ["Al", 0.7859, 0.0228, 0.7795], ["La", 0.3401, 0.9119, 0.7497], ["La", 0.5073, 0.9526, 0.5519], ["O", 0.7058, 0.8166, 0.8572], ["La", 0.5287, 0.4782, 0.9248], ["La", 0.0198, 0.9824, 0.9314], ["N", 0.8087, 0.8836, 0.6637], ["La", 0.3493, 0.9783, 0.8984], ["O", 0.4336, 0.2443, 0.5524], ["O", 0.3715, 0.8741, 0.98], ["O", 0.2835, 0.2627, 0.477], ["O", 0.6603, 0.3982, 0.5327], ["O", 0.1087, 0.4545, 0.8913], ["La", 0.7714, 0.6864, 0.8038], ["O", 0.9831, 0.9434, 0.4735], ["O", 0.5191, 0.0665, 0.6126], ["Al", 0.7371, 0.7443, 0.6823], ["Al", 0.9295, 0.552, 0.7324], ["La", 0.7521, 0.2851, 0.7136], ["O", 0.526, 0.7102, 0.9549], ["O", 0.6317, 0.6166, 0.4449], ["O", 0.1993, 0.7193, 0.4697], ["O", 0.0925, 0.7772, 0.5522], ["N", 0.681, 0.0782, 0.7383], ["O", 0.7188, 0.8986, 0.5567], ["La", 0.9787, 0.1525, 0.6185], ["La", 0.2214, 0.2887, 0.9321], ["La", 0.2976, 0.6877, 0.5363], ["O", 0.4535, 0.8479, 0.8266], ["O", 0.8932, 0.1403, 0.7847], ["O", 0.5881, 0.3104, 0.8821], ["La", 0.312, 0.1339, 0.652], ["La", 0.079, 0.4916, 0.8134], ["Al", 0.3675, 0.5159, 0.6175], ["O", 0.6618, 0.045, 0.8199], ["N", 0.8715, 0.3736, 0.976], ["O", 0.1206, 0.6293, 0.9842], ["O", 0.7247, 0.558, 0.9547], ["La", 0.3963, 0.6299, 0.815], ["N", 0.9423, 0.7698, 0.9491], ["O", 0.3707, 0.6878, 0.7373], ["O", 0.5835, 0.6013, 0.7771], ["La", 0.8897, 0.4735, 0.904], ["La", 0.511, 0.2826, 0.4913], ["O", 0.5582, 0.9852, 0.895], ["O", 0.9432, 0.6428, 0.8447], ["La", 0.1959, 0.585, 0.6953], ["O", 0.4586, 0.4926, 0.477], ["O", 0.2915, 0.4974, 0.5687], ["O", 0.1945, 0.6703, 0.8336], ["O", 0.3048, 0.9013, 0.5623], ["La", 0.2159, 0.8457, 0.6298], ["O", 0.0324, 0.1992, 0.9577], ["La", 0.0713, 0.1469, 0.7336], ["La", 0.4262, 0.3635, 0.7195], ["La", 0.1381, 0.0055, 0.5306], ["La", 0.2049, 0.3168, 0.5476], ["O", 0.1395, 0.0994, 0.4445], ["O", 0.4936, 0.7404, 0.5392], ["O", 0.3852, 0.9541, 0.6809], ["O", 0.9094, 0.1957, 0.6865], ["O", 0.2972, 0.4867, 0.9576], ["O", 0.622, 0.1406, 0.9805], ["La", 0.0537, 0.8391, 0.8266], ["La", 0.9825, 0.7059, 0.4988], ["O", 0.1373, 0.9412, 0.768], ["La", 0.5999, 0.2711, 0.6], ["O", 0.7434, 0.4055, 0.6458], ["O", 0.2945, 0.443, 0.7855], ["O", 0.0085, 0.1918, 0.5197], ["O", 0.187, 0.1462, 0.5887], ["La", 0.8192, 0.044, 0.5184], ["O", 0.5994, 0.7821, 0.707], ["O", 0.2723, 0.2111, 0.7242], ["O", 0.7839, 0.1907, 0.5718], ["O", 0.0523, 0.6369, 0.7539], ["O", 0.4215, 0.0749, 0.7861], ["O", 0.7298, 0.2077, 0.4738], ["O", 0.2303, 0.0569, 0.9564], ["O", 0.5265, 0.4975, 0.6074], ["La", 0.705, 0.1506, 0.8986], ["O", 0.001, 0.4635, 0.6939], ["O", 0.7804, 0.7614, 0.4782], ["O", 0.4377, 0.2844, 0.9607], ["O", 0.0221, 0.5002, 0.4798], ["O", 0.5176, 0.04, 0.4791], ["O", 0.8602, 0.8802, 0.7808], ["Al", 0.5705, 0.1219, 0.7778], ["O", 0.0948, 0.2538, 0.8115], ["La", 0.8749, 0.354, 0.5281], ["La", 0.8708, 0.8141, 0.598], ["Al", 0.6341, 0.5237, 0.6469], ["La", 0.2042, 0.6399, 0.9074], ["O", 0.5564, 0.5301, 0.6946], ["La", 0.7285, 0.7694, 0.9267], ["La", 0.9316, 0.5188, 0.6283], ["O", 0.702, 0.5489, 0.8688], ["O", 0.792, 0.9921, 0.9502], ["O", 0.5556, 0.2824, 0.7768], ["O", 0.8258, 0.6653, 0.7186], ["O", 0.3919, 0.5643, 0.8827], ["O", 0.1677, 0.8656, 0.8922], ["Al", 0.958, 0.1876, 0.8342], ["La", 0.6095, 0.9921, 0.6753], ["N", 0.1176, 0.023, 0.6705], ["La", 0.6929, 0.3902, 0.8228], ["La", 0.9817, 0.8524, 0.7095], ["O", 0.3217, 0.6616, 0.6345], ["N", 0.0623, 0.7159, 0.6579], ["O", 0.3652, 0.8783, 0.4469], ["O", 0.3139, 0.4151, 0.6569]]}, "definitions": "The barrier for holes is the channel's valence edge less the insulator's, and that for electrons is the insulator's conduction edge less the channel's. By our own rule, the glass's valence edge passes over one filled level for every 20 anions, which in oxides usually puts it 0.2 to 0.7 eV under the highest, and with nitrogen can put it further. Its conduction edge passes over up to as many empty levels that are spread over fewer than ten atoms.", "run_times": ["r²SCAN and HSE06 on the channel's crystal in our DFT code (8 atoms): 120 s on 16 vCPUs (Intel Xeon).", "melt, quench and vibrations of the glass with PET-MAD, 6 runs (97 atoms): 1,445 to 1,793 s each on 4 vCPUs (AMD EPYC).", "r²SCAN relaxation of the glass in our DFT code, 6 runs (97 atoms): 278 to 640 s each on 16 vCPUs (AMD EPYC, Intel Xeon).", "levels of the glass in our DFT code, once with HSE06 and twice with dielectric-dependent PBE0, 6 runs (97 atoms): 256 to 972 s each on 16 vCPUs (AMD EPYC, Intel Xeon).", "melt and quench of the insulator on the channel with PET-MAD, 10 runs (213 atoms): 917 to 1,190 s each on 16 vCPUs (AMD EPYC, Intel Xeon).", "r²SCAN relaxation of the stack in our DFT code, 10 runs (213 atoms): 337 to 644 s each on 16 vCPUs (Intel Xeon)."]}